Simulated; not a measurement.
{"formula": "BaHgSnS4", "space_group": "Ama2", "property": "electric field gradients and quadrupole couplings", "method": {"name": "r²SCAN+rVV10", "program": "dft", "known_error": "These runs use's own PAW data, which differ from the ground state's."}, "notes": ["The gradients are for atoms at rest. Vzz is the tensor's principal value of largest size. A coupling is the size of eQVzz/h, for the isotope's tabulated quadrupole moment Q (Stone, IAEA, INDC(NDS)-0833, 2021). A site's number counts its element's sites in the structure's order.", "Spin–orbit coupling is left out, which can move the gradients at and beside Hg and Sn. In our tests it moved some heavy elements' by next to nothing, and Bi's in Bi₂Se₃ by over half.", "We haven't compared a gradient at Hg with measurement, so the known error doesn't cover it.", "The remaining notes are on the crystal's structure and ground state.", "A measured crystal that otherwise matches it is reported with a distortion to a lower symmetry, which the calculated one lacks.", "The gap in r²SCAN+rVV10 is typically 20 to 30% too narrow, by our tests."], "caution": "Some of these results are doubtful; see the notes after them.", "structure": {"cell": {"a": 10.829, "b": 10.831, "c": 6.663}, "sites": [["Ba", "4a", 0, 0, 0], ["Hg", "4b", 0.25, 0.1749, 0.45], ["Sn", "4b", 0.25, 0.2875, 0.9853], ["S", "4b", 0.25, 0.0959, 0.7913], ["S", "4b", 0.25, 0.4477, 0.747], ["S", "8c", 0.079, 0.2658, 0.2151]], "relaxed_in": "r²SCAN+rVV10", "starting_structure": "a calculated one from the Materials Project"}, "values": {"sites": {"Ba": {"Vzz_1e21_V_per_m2": 5.06, "asymmetry": 0.9, "isotope": "137Ba", "quadrupole_coupling_size_MHz": 28.9, "highest_NQR_line_MHz": 16.3}, "Hg": {"Vzz_1e21_V_per_m2": -29.5, "asymmetry": 0.76, "Vzz_axis": "towards a neighbouring S", "isotope": "201Hg", "quadrupole_coupling_size_MHz": 276, "highest_NQR_line_MHz": 151}, "Sn": {"Vzz_1e21_V_per_m2": -8.46, "asymmetry": 0.4}, "S1": {"Vzz_1e21_V_per_m2": -13.2, "asymmetry": 0.59, "isotope": "33S", "quadrupole_coupling_size_MHz": 22.1, "highest_NQR_line_MHz": 11.7}, "S2": {"Vzz_1e21_V_per_m2": 14.1, "asymmetry": 0.34, "isotope": "33S", "quadrupole_coupling_size_MHz": 23.7, "highest_NQR_line_MHz": 12.1}, "S3": {"Vzz_1e21_V_per_m2": -11.2, "asymmetry": 0.94, "isotope": "33S", "quadrupole_coupling_size_MHz": 18.8, "highest_NQR_line_MHz": 10.7}}}, "ground_state": {"method": "r²SCAN+rVV10", "program": "dft", "energy_above_hull_meV_per_atom": 4, "magnetic_order": "none"}, "notes_on_the_results": {"notes": ["Where the asymmetry is near 1, Vzz's sign and axis say little."]}, "run_times": {"this_property": ["r²SCAN+rVV10 single point with electric field gradients (14 atoms, 108 k-points): 39 s on 4 vCPUs (Intel Xeon)."]}}